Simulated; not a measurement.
{"formula": "TiTa2Mo", "space_group": "P4/mmm", "property": "plasma frequency and Fermi velocity", "method": {"name": "r²SCAN", "program": "The DFT code and BoltzTraP2 26.3.1", "known_error": "In our tests on 28 metals, its plasma frequencies missed the measured ones by 13% in the median and were mostly too high, most of all in the magnets Fe and FeSn, at 1.7 and 2.6 times the measured."}, "notes": ["BoltzTraP2 interpolated the bands from 338 irreducible k-points. The sums over the Fermi surface are at 300 K, without spin–orbit coupling. The plasma frequency is Drude's, unscreened. All electrons are taken to have one mean free path λ, which isn't calculated. Correlations that make electrons heavier are left out.", "These are the figures of the magnetic order that is given, and can change much with that order."], "caution": "The crystal's structure or ground state is in some doubt; see the notes after the results.", "values": {"plasma_frequency_eV": 5.14, "rms_fermi_velocity_1e5_m_per_s": 3.93, "resistivity_times_mean_free_path_1e-16_ohm_m2": 8.05, "lowest_plasma_frequency_eV": 3.83, "highest_plasma_frequency_eV": 5.69, "resistivity_times_mean_free_path_along_best_axis_1e-16_ohm_m2": 6.54, "resistivity_times_mean_free_path_along_worst_axis_1e-16_ohm_m2": 15.0}, "structure": {"cell": {"a": 3.228, "c": 6.581}, "sites": [["Ti", "1a", 0, 0, 0], ["Ta", "2h", 0.5, 0.5, 0.2635], ["Mo", "1b", 0, 0, 0.5]], "relaxed_in": "r²SCAN", "starting_structure": "a calculated one from the Alexandria database"}, "ground_state": {"method": "r²SCAN", "program": "dft", "energy_above_hull_meV_per_atom": 63, "magnetic_order": "antiferromagnetic"}, "notes_on_the_results": {"notes": ["The plasma frequency is 5.69 eV in the ab plane and 3.83 along c, with a root mean square of 5.14. On their own k-mesh, these sums have 1.12 states per eV and atom at the Fermi level.", "The resistivity times λ is 6.54 × 10⁻¹⁶ Ω m² in the ab plane and 15.0 along c, with a harmonic mean of 8.05.", "The remaining notes are on the crystal's structure and ground state.", "DFT often gives a metal weak moments that the real one lacks, so this one's may not be real."]}, "run_times": {"this_property": ["r²SCAN single point with band energies, 5 runs (8 atoms, 1,728 k-points, spin-polarised): from 16 s (bands at 60 k-points) to 71 s (bands at 320 k-points) on 16 vCPUs, summing to 3.0 min.", "BoltzTraP2, band interpolation and Boltzmann transport, 3 runs (8 atoms, 20 bands): from 7 s (153 irreducible k-points) to 10 s (338 irreducible k-points) on 4 vCPUs (AMD EPYC), summing to 25 s.", "Together these used 49 vCPU-minutes."]}}